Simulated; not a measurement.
{"formula": "La2Ag2O2SeS", "space_group": "P4mm", "property": "relaxed structure and formation energy", "method": {"name": "r²SCAN", "program": "dft", "known_error": "On compounds other than oxides and halides in our tests, it missed measured formation enthalpies by 0.06 eV per atom and volumes by 1.6% on average. Its competing phases and elements may have used one too. Put on one zero, their energies agreed within 0.13 meV per atom in nine of ten, but about one magnetic run in fifty ended in another state."}, "notes": ["A learned potential took the relaxation's first steps, and DFT finished it. No distortion of lower symmetry was looked for, except any that an order of spins or orbitals brings, so the crystal may be unstable against one.", "The hull is built from a list of measured and predicted phases of these elements, in the same method. Most of those were relaxed by a learned potential and then loosely by DFT, which in a few left the potential's cell as it was.", "In our tests the cohesive energies of 22 transition metals missed by 0.4 eV per atom on average, and a compound carries its elements' errors in proportion.", "A label such as La1 counts that element's sites, in the structure's order.", "Our list of phases has no other structure of this formula, so none was compared.", "r²SCAN puts Cu's and Ag's filled d levels too high, so such a compound's gap is typically 0.6 to 1.1 eV too narrow, and can close."], "structure": {"cell": {"a": 4.099, "c": 9.262}, "sites": [["Ag", "2c", 0.5, 0, 0], ["La", "1a", 0, 0, 0.3545], ["La", "1b", 0.5, 0.5, 0.6179], ["O", "2c", 0.5, 0, 0.4868], ["Se", "1a", 0, 0, 0.7983], ["S", "1b", 0.5, 0.5, 0.1865]], "relaxed_in": "r²SCAN", "before_relaxation": {"source": "a calculated one from the Open Quantum Materials Database", "space_group": "P4mm", "cell": {"a": 4.108, "c": 9.198}, "sites": [["Ag", "2c", 0.5, 0, 0], ["La", "1a", 0, 0, 0.3536], ["La", "1b", 0.5, 0.5, 0.6182], ["O", "2c", 0.5, 0, 0.4864], ["Se", "1a", 0, 0, 0.7956], ["S", "1b", 0.5, 0.5, 0.1881]]}}, "values": {"formation_energy_eV_per_atom": -2.223, "energy_above_hull_meV_per_atom": 1, "cohesive_energy_eV_per_atom": 5.32, "band_gap_eV": 1.7, "gap_is_direct": true, "least_direct_gap_eV": 1.7, "density_g_per_cm3": 6.79, "volume_Å3_per_atom": 19.45, "magnetic_order": "none", "dimensions_of_bonding": 3, "is_polar": true, "nearest_neighbours_Å": {"La–O": 2.38, "Ag–S": 2.68, "Ag–Se": 2.77}, "neighbours": {"Ag": "2 S at 2.68 Å, 2 Se at 2.77 Å and 4 Ag at 2.90 Å [AgS₂Se₂ tetrahedron, angles 95 to 116°]", "La1": "4 O at 2.39 Å and 4 S at 3.29 Å", "La2": "4 O at 2.38 Å and 4 Se at 3.35 Å", "O": "4 La (2 at 2.38 and 2 at 2.39 Å)", "Se": "4 Ag at 2.77 Å and 4 La at 3.35 Å", "S": "4 Ag at 2.68 Å and 4 La at 3.29 Å"}, "shortest_distances_of_other_pairs_Å": {"La–La": 3.79, "Ag–La": 3.87}, "lowest_mixture_of_other_formulas": [{"formula": "LaAgOS", "space_group": "P4/nmm", "share_of_atoms": 0.5, "formation_energy_eV_per_atom": -2.226, "structure_is_from": "the Materials Project"}, {"formula": "LaAgOSe", "space_group": "P4/nmm", "share_of_atoms": 0.5, "formation_energy_eV_per_atom": -2.221, "structure_is_from": "OQMD"}], "energy_above_that_mixture_meV_per_atom": 1}, "notes_on_the_results": {"notes": ["Through its 2 Se and 2 S, Ag shares edges with 4 Ag and 4 La, and corners with 4 Ag (Ag–Se/S–Ag 95 to 100°) and 8 La. Through its 4 O and 4 S, La1 shares faces with 4 La, edges with 4 Ag and 4 La, and corners with 8 Ag and 4 La. Through its 4 O and 4 Se, La2 shares faces with 4 La, edges with 4 Ag and 4 La, and corners with 8 Ag and 4 La.", "The formation energy is relative to fcc Ag, double hcp La, O₂ molecules, trigonal Se and orthorhombic S₈.", "No moments survive from a start with parallel spins.", "The band gap is direct, at Γ."]}, "run_times": {"relaxation_and_ground_state": ["The learned potential PET-MAD, first guess at the structure, which DFT may not use (8 atoms): 22 s on 4 vCPUs (AMD EPYC).", "r²SCAN single point, 2 runs (8 atoms): 15 s (64 k-points, spin-polarised) and 22 s (256 k-points) on 4 vCPUs (AMD EPYC).", "r²SCAN relaxation (8 atoms, 64 k-points, 5 steps): 11 s on 4 vCPUs (AMD EPYC).", "r²SCAN single point with band energies, 2 runs (8 atoms, 64 k-points): 10 s (bands at 3 k-points) and 21 s (bands at 55 k-points) on 4 vCPUs (AMD EPYC).", "Together these used 6.7 vCPU-minutes."]}}